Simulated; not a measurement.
{"formula": "Li2IrF6", "space_group": "P4_2/mnm", "property": "Bader charges", "method": {"name": "r²SCAN, with Bader's analysis of the density", "program": "our DFT code", "known_error": "In our tests on over 100 crystals, our DFT code's and VASP's mean charges of an element differed by 0.01 e in the median, and by about 0.3 e at most, in perchlorates, where our DFT code's match a calculation with all the electrons."}, "notes": ["A Bader charge is not an oxidation state: in a salt it's usually smaller, and in an alloy it also counts how the atoms share the space.", "Our own script averages the atoms' charges, and gives any maximum of the density on a bond between two like atoms of a non-metal or metalloid to those atoms.", "The values leave out spin–orbit coupling.", "The remaining notes are on the crystal's structure and ground state.", "The magnetic orders were compared without spin–orbit coupling, which is strong on Ir, and can change which is lowest.", "r²SCAN can choose the wrong magnetic order, or give one to a crystal that really has none."], "caution": "The crystal's structure or ground state is in some doubt; see the notes after the results.", "structure": {"cell": {"a": 4.616, "c": 9.155}, "sites": [["Li", "4e", 0, 0, 0.3335], ["Ir", "2a", 0, 0, 0], ["F", "4f", 0.2951, 0.2951, 0], ["F", "8j", 0.3044, 0.3044, 0.338]], "relaxed_in": "r²SCAN", "starting_structure": "a calculated one from the Alexandria database"}, "values": {"mean_charges_e": {"Li": 0.92, "Ir": 2.17, "F": -0.67}, "mean_basin_volumes_Å3": {"Li": 2.9, "Ir": 12.1, "F": 13.3}}, "ground_state": {"method": "r²SCAN", "program": "our DFT code", "energy_above_hull_meV_per_atom": 0, "magnetic_order": "ferromagnetic", "kind_of_order_is_decided_in_this_method": false}, "notes_on_the_results": {"notes": ["The remaining notes are on the crystal's structure and ground state.", "The magnetic order is undecided, since the lowest states are too close to rank with confidence.", "Without a U, the gap in r²SCAN of a compound with moments on an open d shell can be several times too narrow."]}, "run_times": {"this_property": ["Our DFT code, r²SCAN single point with Bader charges (18 atoms, 192 k-points, spin-polarised): 68 s on 4 vCPUs (Intel Xeon)."]}}